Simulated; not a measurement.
{"formula": "C4H2KN3O", "space_group": "P2_1/c", "property": "electric field gradients and quadrupole couplings", "method": {"name": "r²SCAN+rVV10", "program": "dft", "known_error": "In our tests on 74 crystals, 83 quadrupole couplings of various elements lay typically 10% from the measured ones, and within 25% four times in five, though small ones can be far off."}, "notes": ["The gradients are for atoms at rest. Vzz is the tensor's principal value of largest size. A coupling is the size of eQVzz/h, for the isotope's tabulated quadrupole moment Q (Stone, IAEA, INDC(NDS)-0833, 2021). A site's number counts its element's sites in the structure's order.", "Our tests had no ²H, and no ¹⁴N in a molecule. Where water or a CH₃, NH₃ or NH₄ group turns, a measured coupling is an average, and can be far smaller.", "The remaining notes are on the crystal's structure and ground state.", "The gap in r²SCAN+rVV10 is typically 20 to 30% too narrow, by our tests."], "caution": "Some of these results are doubtful; see the notes after them.", "values": {"sites": {"K": {"Vzz_1e21_V_per_m2": 1.19, "asymmetry": 0.63, "isotope": "39K", "quadrupole_coupling_size_MHz": 1.73, "highest_NQR_line_MHz": 0.921}, "C1": {"Vzz_1e21_V_per_m2": 3.26, "asymmetry": 0.3}, "C2": {"Vzz_1e21_V_per_m2": -3.85, "asymmetry": 0.08}, "C3": {"Vzz_1e21_V_per_m2": -3.72, "asymmetry": 0.33}, "C4": {"Vzz_1e21_V_per_m2": -3.84, "asymmetry": 0.09}, "O": {"Vzz_1e21_V_per_m2": -12.8, "asymmetry": 0.83, "isotope": "17O", "quadrupole_coupling_size_MHz": 7.93, "highest_NQR_line_MHz": 2.16}, "N1": {"Vzz_1e21_V_per_m2": -6.1, "asymmetry": 0.96, "Vzz_axis": "towards a neighbouring C", "isotope": "14N", "quadrupole_coupling_size_MHz": 3.01, "highest_NQR_line_MHz": 2.98}, "N2": {"Vzz_1e21_V_per_m2": -7.39, "asymmetry": 0.26, "Vzz_axis": "at 85° to the line to its nearest atom, an H", "isotope": "14N", "quadrupole_coupling_size_MHz": 3.65, "highest_NQR_line_MHz": 2.98}, "N3": {"Vzz_1e21_V_per_m2": -6.16, "asymmetry": 0.99, "isotope": "14N", "quadrupole_coupling_size_MHz": 3.05, "highest_NQR_line_MHz": 3.04}, "H1": {"Vzz_1e21_V_per_m2": 3.02, "asymmetry": 0.18, "isotope": "2H", "quadrupole_coupling_size_MHz": 0.209, "highest_NQR_line_MHz": 0.166}, "H2": {"Vzz_1e21_V_per_m2": 3.74, "asymmetry": 0.16, "isotope": "2H", "quadrupole_coupling_size_MHz": 0.259, "highest_NQR_line_MHz": 0.204}}}, "structure": {"cell": {"a": 8.175, "b": 3.748, "c": 19.017, "beta": 94.06}, "sites": [["K", "4e", 0.153, 0.1825, 0.0962], ["C", "4e", 0.167, 0.229, 0.325], ["C", "4e", 0.2432, 0.5616, 0.9365], ["C", "4e", 0.2938, 0.0992, 0.3757], ["C", "4e", 0.4592, 0.1428, 0.3656], ["O", "4e", 0.0183, 0.1936, 0.3365], ["N", "4e", 0.1932, 0.6939, 0.9861], ["N", "4e", 0.2111, 0.117, 0.7655], ["N", "4e", 0.4038, 0.6873, 0.1459], ["H", "4e", 0.124, -0.0146, 0.7342], ["H", "4e", 0.3293, 0.0621, 0.758]], "relaxed_in": "r²SCAN+rVV10", "starting_structure": "a measured one from the Crystallography Open Database"}, "ground_state": {"method": "r²SCAN+rVV10", "program": "dft", "energy_above_hull_meV_per_atom": 193, "magnetic_order": "none"}, "notes_on_the_results": {"notes": ["By Löwdin's projections, N1's p orbital along the axis of Vzz holds 1.48 electrons, and the two across it 1.19 each on average; N2's p orbital along the axis of Vzz holds 1.67 electrons, and the two across it 1.29 each on average; N3's p orbital along the axis of Vzz holds 1.47 electrons, and the two across it 1.19 each on average. These counts move charge from anions to cations, so they compare only between sites with like neighbours, and to about 0.03 electron. In our tests such counts followed large changes of a gradient, but not always those of about 10%.", "Where the asymmetry is near 1, Vzz's sign and axis say little."]}, "run_times": {"this_property": ["r²SCAN+rVV10 single point with electric field gradients (44 atoms, 72 k-points): 13 s on 16 vCPUs (AMD EPYC).", "r²SCAN+rVV10 single point (44 atoms, 72 k-points): 33 s on 16 vCPUs (AMD EPYC).", "Together these used 12 vCPU-minutes."]}}